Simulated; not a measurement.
{"series": "cyclo[C(CHC)CHCHCHCH]* → CHCHCHC(CH)CHC* on Rh(111)", "what_changes": "the layer that covers the face", "about": "These values are gathered from the members' own records, and the series may have further members that aren't given here. A pair of members is compared in the methods that have both. The methods disagree on it if two put it in opposite orders, each by more than any stated margin, and it's otherwise too close to tell if one is within that margin. Signs are counted likewise. A percentage is null where the mean size is within the margin. Agreement between methods doesn't show that they're right.", "quantities": [{"quantity": "the top above the reactants, in eV", "methods_and_checks": ["Plane-wave PAW DFT. rev-vdW-DF2 made the structures and vibrations, from starts that learned potentials proposed, and r²SCAN+rVV10, optB88-vdW and RPBE are single points on those structures. optB88-vdW is close kin to rev-vdW-DF2, so their agreement shows little. RPBE has no dispersion, so it binds large fragments too weakly, to the slab and to each other. A star marks what is adsorbed. Energies are electronic, with no zero-point energy unless they say so. PET-MAD ran with D3 dispersion. A covered cell keeps its whole layer, and no barrier to getting through that is counted. Against 15 barriers of small molecules on Ru, Rh, Ir and NiAl, derived from measurements (three are those of functionals that match molecular beams, one of them RPBE), the mean absolute error was 0.41 eV (46% of the mean size) in rev-vdW-DF2, 0.50 (55%) in r²SCAN+rVV10, 0.35 (39%) in optB88-vdW and 0.16 (18%) in RPBE. On average rev-vdW-DF2 put the 7 from the gas 0.56 eV (77%) too low, the 5 splittings on the surface 0.29 eV (31%) too low and the 3 recombinations 0.28 eV (22%) too high. In rev-vdW-DF2, 29 differences between them of over 0.2 eV (0.87 on average) were 58% off, and 86% had the right sign. So rev-vdW-DF2 missed our pass mark (0.2 eV and 25%, with differences under 50% off and 85% right in sign). RPBE met it. Trends between faces are barely tested. No measured case had a halogen, a precursor or a large ligand, or was on Mo or a silicide. That check is of clean faces. Among spectators only two values were checked, water's binding among O on Ru and CO's barrier to burning among O on Rh (with 0.44 of a layer, against the measured 0.5), and the mean absolute error was 0.18 eV (20% of the mean size) in rev-vdW-DF2, 0.33 (37%) in r²SCAN+rVV10, 0.18 (21%) in optB88-vdW and 0.27 (30%) in RPBE. These are too few for a pass."], "members": [{"member": "none", "rev-vdW-DF2": 1.17, "r²SCAN+rVV10": 1.19, "optB88-vdW": 1.26, "RPBE": 1.26}, {"member": "I*, 3 in the cell, or 3.0 a nm²", "rev-vdW-DF2": 1.3, "r²SCAN+rVV10": 1.33, "optB88-vdW": 1.39, "RPBE": 1.38}, {"member": "CO*, 4 in the cell, or 4.0 a nm²", "rev-vdW-DF2": 1.14, "r²SCAN+rVV10": 1.17, "optB88-vdW": 1.24, "RPBE": 1.26}], "agreement": {"margin": 0.05, "all methods but RPBE": {"on_each_member's_sign": {"agree": 3, "disagree": 0}, "on_each_pair's_order": {"agree": 2, "disagree": 0, "too_close_to_tell": 1}}, "all methods": {"on_each_member's_sign": {"agree": 3, "disagree": 0}, "on_each_pair's_order": {"agree": 2, "disagree": 0, "too_close_to_tell": 1}}, "r²SCAN+rVV10 against rev-vdW-DF2": {"on_each_member's_sign": {"agree": 3, "disagree": 0}, "on_each_pair's_order": {"agree": 2, "disagree": 0, "too_close_to_tell": 1}, "mean_difference": 0.0267, "mean_absolute_difference_as_percent_of_the_mean_size": 2.2, "mean_absolute_difference_in_changes_between_members_as_percent_of_their_mean_size": 6.2}, "optB88-vdW against rev-vdW-DF2": {"on_each_member's_sign": {"agree": 3, "disagree": 0}, "on_each_pair's_order": {"agree": 2, "disagree": 0, "too_close_to_tell": 1}, "mean_difference": 0.0933, "mean_absolute_difference_as_percent_of_the_mean_size": 7.8, "mean_absolute_difference_in_changes_between_members_as_percent_of_their_mean_size": 6.3}, "RPBE against rev-vdW-DF2": {"on_each_member's_sign": {"agree": 3, "disagree": 0}, "on_each_pair's_order": {"agree": 2, "disagree": 0, "too_close_to_tell": 1}, "mean_difference": 0.0967, "mean_absolute_difference_as_percent_of_the_mean_size": 8.0, "mean_absolute_difference_in_changes_between_members_as_percent_of_their_mean_size": 25.0}}}]}